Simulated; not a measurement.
{"formula": "CdCoTeO6", "space_group": "P-31c", "property": "effective masses", "method": {"name": "r²SCAN+U without spin–orbit coupling or phonons, as the bare bands' conductivity masses, averaged over each edge's carriers at 300 K", "program": "The DFT code and BoltzTraP2 26.3.1"}, "notes": ["A carrier's mass is the harmonic mean over directions.", "The distance to the next band is the least at one k-point, among the states within 0.1 eV of the edge.", "The masses are averaged over magnetic domains.", "Spin–orbit coupling on its heavy atoms can change the masses markedly.", "The moments are held in their order, which a real crystal may have lost at 300 K. Another order, even of nearly the same energy, can halve or double a heavy mass.", "Values are capped at 50 mₑ. A heavier mass is only rough, and the interpolation's noise can make it far too light.", "These masses can depend strongly on the U, and with the same U two codes differed by a quarter in one of our tests. Real carriers in such a crystal may hop as small polarons, which are left out.", "The remaining notes are on the crystal's structure and ground state.", "In our tests on oxides, the gap in r²SCAN with a U missed measured ones by 0.5 eV on average, and was about as often too wide as too narrow.", "r²SCAN+U can choose the wrong magnetic order, or give one to a crystal that really has none."], "caution": "Some of these results are doubtful; see the notes after them.", "values": {"electron_mass_mₑ": 6.2, "electron_masses_by_direction_mₑ": {"in the ab plane": 4.3, "along c": "over 50"}, "electron_density_of_states_mass_mₑ": 7.6, "effective_density_of_conduction_states_at_300_K_per_cm3": 5.3e+20, "distance_to_the_next_conduction_band_of_its_spin_eV": 0.0, "hole_mass_mₑ": 7.4, "hole_masses_by_direction_mₑ": {"in the ab plane": 7.5, "along c": 7.3}, "hole_density_of_states_mass_mₑ": 13, "effective_density_of_valence_states_at_300_K_per_cm3": 1.1e+21, "distance_to_the_next_valence_band_of_its_spin_eV": 0.0}, "structure": {"cell": {"a": 5.011, "c": 9.707}, "sites": [["Cd", "2b", 0, 0, 0], ["Co", "2c", "1/3", "2/3", 0.25], ["Te", "2d", "2/3", "1/3", 0.25], ["O", "12i", 0.008, 0.37, 0.143]], "relaxed_in": "r²SCAN+U (U = 2.3 eV on Co)", "starting_structure": "a calculated one from the Alexandria database"}, "ground_state": {"method": "r²SCAN+U", "program": "dft", "energy_above_hull_meV_per_atom": 15, "magnetic_order": "antiferromagnetic"}, "notes_on_the_results": {"notes": ["Electrons: 4.26 mₑ in the ab plane and 78 along c, with a harmonic mean of 6.21. Their density-of-states mass, with all bands and valleys, is 7.60 mₑ. At the edge's own wavevector, the next band of its spin lies 0.03 eV higher. Among the states within 0.1 eV of the edge, that vertical distance falls to zero.", "The magnetic cell is twice as large as the crystal's primitive cell. That folds the bands, so the next band can be the same one, brought from another wavevector."], "on_the_method": {"known_error": "We have no test on magnets or on bands as narrow as its electrons' and holes', whose masses depend strongly on the functional and the U, and whose real carriers often hop as small polarons."}}, "run_times": {"this_property": ["r²SCAN+U single point with band energies, 8 runs (36 atoms, 128 k-points, spin-polarised): from 40 s (bands at 1 k-point) to 23 min (bands at 256 k-points) on 16 vCPUs (Intel Xeon), summing to 43 min.", "BoltzTraP2, band interpolation and Boltzmann transport (36 atoms, 26 bands, 332 irreducible k-points): 8 s on 4 vCPUs (Intel Xeon).", "Together these used 11 vCPU-hours."]}}